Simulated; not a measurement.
{"title": "BH₃(g) → BH₂* + H*, at two neighbouring rebonded atoms at a step's foot (bare Ge and bare Ge) on otherwise H-covered Si(001)-2×1 with rebonded SB steps", "sort": "dissociative adsorption", "process": "epitaxy on Si from the vapour, or its doping, pretreatment or contamination", "equation": "BH₃(g) → BH₂* + H*", "surface": "H-covered Si(001)-2×1 with rebonded SB steps: a strip of the top layer, three dimers long, that repeats every eight surface spacings. The steps cross its dimer rows, and the lower terrace's first atoms are bonded to their edges. Each dangling bond bears H, except at the reacting site. The site is two neighbouring rebonded atoms at a step's foot (Ge and Ge), which are bare. What it costs to uncover a site isn't counted. In the equation, * marks a group on the surface.", "molecules": ["borane"], "series": [{"series": "dissociative adsorption, as the face changes (reaction: BH₃(g) → BH₂* + H*; crystal: Si; cover of the other sites: H; site's atoms: Ge and Ge)", "what_changes": "the face", "here": "(001)-2×1 with rebonded SB steps, at two neighbouring rebonded atoms at a step's foot (bare Ge and bare Ge)"}, {"series": "dissociative adsorption, as the site's atoms change (reaction: BH₃(g) → BH₂* + H*; crystal: Si; face: (001)-2×1 with rebonded SB steps; cover of the other sites: H; site: two neighbouring rebonded atoms at a step's foot)", "what_changes": "the site's atoms", "here": "at two neighbouring rebonded atoms at a step's foot (bare Ge and bare Ge)"}, {"series": "dissociative adsorption, as the reaction changes (crystal: Si; face: (001)-2×1 with rebonded SB steps; cover of the other sites: H; at two neighbouring rebonded atoms at a step's foot (bare Ge and bare Ge))", "what_changes": "the reaction", "here": "BH₃(g) → BH₂* + H*"}], "method": {"slab": "The slab has 7 atomic layers, and was built at the bulk's r²SCAN+rVV10 lattice constants. Its lowest two layers are held, as is the underside's ending of H. The top's reconstruction and cover were chosen, and weren't tested against others. For this record DFT relaxed all but the 128 held atoms of the slab's 294 (Ge₂Si₂₀₂H₉₀), in a periodic cell of 15.37 by 30.75 Å at 90° (4.73 nm²) that is 25 Å high.", "dft": "Plane-wave PAW DFT in our DFT code, with a cutoff of 510 eV (around which the plane waves fade out), the single k-point (0.25, 0.25), Gaussian smearing of 0.02 eV and a dipole correction. Each gas is one molecule in a box, at the same cutoff. Structures were converged on r²SCAN+rVV10's own forces, to 0.03 eV/Å unless a doubt says otherwise, by our optimiser, in which a learned potential only chooses the next point. Each energy is then a single point with a search for lower electronic states, magnetic ones included. The values in HSE06-D3(BJ), rev-vdW-DF2 and RPBE are such single points on r²SCAN+rVV10's structures, and not those methods' own minima or saddles. RPBE has no dispersion term, so can put a state that dispersion binds, as it does a large adsorbed molecule, far too high.", "search": "Paths were searched with the potential PET-MAD (PET-MAD-S 1.6, learned from r²SCAN without spin), with D3(BJ) added. From 2 choices of reacting atoms it relaxed 96 poses with the bonds half made, tried to climb from 2 of them to saddles, and drove the bonds from 10 other starts, and found 7 paths, repeats included. DFT puts this surface lowest with opposed spins on its two bare atoms, but the potential knows no spin and searched on the closed shell's structure, so a radical's route could have been missed. One of the lowest paths was then tried in DFT. Each saddle has a negative curvature in DFT, and was followed down on both sides. A lower path, or another reaction altogether, may exist. Any barrier between the gas and the path's start wasn't searched for in DFT.", "zero_point_terms": "They are harmonic, from the vibrations of 11 atoms at and around the reacting bonds, with all the others held. Each is for r²SCAN+rVV10's own states, and needn't suit a method whose value is between others."}, "known_errors": ["This sort of step missed our check against measurements. Against 3 measured activation energies of hydrides' and HCl's sticking on Si(001) and Ge(001), with zero-point terms added and the lowest of our mechanisms for each, r²SCAN+rVV10 was off by 0.33 eV on average (98% of their mean size), and too low in each. On the same structures the error was 0.26 eV (77%) in HSE06-D3(BJ), 0.21 eV (62%) in rev-vdW-DF2, 0.19 eV (57%) in RPBE. An apparent activation energy of sticking is only a rough measure of the saddle's energy from the gas.", "In 94 random steps of this kind, a second search with two to four times the tries found a path more than 0.1 eV lower, or one with no barrier, in 6, where barriers averaged 1.0 eV. Six slower ones hadn't ended, and neither search can find a mechanism that wasn't among its routes.", "On our structures, mostly of non-metals, VASP's single points repeated 133 of r²SCAN+rVV10's barriers to 0.008 eV on average (1% of their mean size), and 159 reaction energies to 0.012 eV (1%). A finer k-mesh moved such values by under 0.01 eV on average (under 1%), and by 0.17 eV at most.", "Energies are electronic ones, extrapolated to no smearing, with no zero-point, thermal or entropy terms and no spin–orbit coupling. They hold for this slab and coverage, and the slab's size wasn't varied for this case."], "doubts": ["Some of these results are doubtful; see the notes after them."], "reacting_bonds": {"site_and_mechanism": "BH₂ goes to a surface Ge atom and H to the other", "bonds_to_form": ["B295–Ge23", "H296–Ge24"], "bonds_to_break": ["B295–H296"]}, "outcome": "One saddle was found on the path.", "values": [{"quantity": "barrier, for a later part of the step", "definition": "The energy of the saddle less that of the path's start.", "eV": {"r²SCAN+rVV10": 0.02, "HSE06-D3(BJ)": 0.01, "rev-vdW-DF2": 0.06, "RPBE": 0.07}, "agreement": "The slab's 3 methods with dispersion span 0.05 eV.", "zero_point_term_to_add_eV": {"r²SCAN+rVV10": -0.02}}, {"quantity": "saddle's energy from the gas, for a later part of the step", "definition": "The energy of the saddle less that of the reactants apart. It's negative where the saddle lies below the gas's level.", "eV": {"r²SCAN+rVV10": -1.38, "HSE06-D3(BJ)": -1.42, "rev-vdW-DF2": -1.33, "RPBE": -0.99}, "agreement": "The slab's 3 methods with dispersion agree on the sign, and span 0.09 eV, or 7% of r²SCAN+rVV10's value. RPBE, without dispersion, has the same sign as r²SCAN+rVV10.", "zero_point_term_to_add_eV": {"r²SCAN+rVV10": 0.01}}, {"quantity": "reverse barrier, for a part of the step", "definition": "The energy of the saddle less that of the path's end.", "eV": {"r²SCAN+rVV10": 0.51, "HSE06-D3(BJ)": 0.52, "rev-vdW-DF2": 0.46, "RPBE": 0.37}, "agreement": "The slab's 3 methods with dispersion span 0.06 eV, or 12% of r²SCAN+rVV10's value.", "zero_point_term_to_add_eV": {"r²SCAN+rVV10": -0.06}}, {"quantity": "reaction energy", "definition": "The energy of the path's end less that of the reactants apart. It's negative where the step releases energy. The product is the minimum in which this path ends, and may not be the lowest.", "eV": {"r²SCAN+rVV10": -1.89, "HSE06-D3(BJ)": -1.94, "rev-vdW-DF2": -1.78, "RPBE": -1.36}, "agreement": "The slab's 3 methods with dispersion agree on the sign, and span 0.16 eV, or 8% of r²SCAN+rVV10's value. RPBE, without dispersion, has the same sign as r²SCAN+rVV10.", "zero_point_term_to_add_eV": {"r²SCAN+rVV10": 0.07}}, {"quantity": "reaction energy to the lowest product found", "definition": "The same equation's energy, to the lowest product of a separate search over sites and conformers, which a learned potential proposed and DFT relaxed. No path to that product was calculated. This case's series take this value. Its route or site, before it relaxed: BH₂ goes to a surface Ge atom and H to the other. In it Ge23 is bonded to B295, Si54 and Si55; Ge24 is bonded to H296, Si56, Si55 and Si28; B295 is bonded to H297, H298, Ge23 and Si27; H296 is bonded to Ge24.", "eV": {"r²SCAN+rVV10": -2.62, "HSE06-D3(BJ)": -2.69, "rev-vdW-DF2": -2.48, "RPBE": -2.06}, "agreement": "The slab's 3 methods with dispersion agree on the sign, and span 0.21 eV, or 8% of r²SCAN+rVV10's value. RPBE, without dispersion, has the same sign as r²SCAN+rVV10."}], "rate_constants": {"about": "log₁₀ of rates in s⁻¹ over one saddle at one site, by harmonic transition-state theory. Each takes its method's energies, and r²SCAN+rVV10's quantum vibrations of the atoms that the zero-point terms cover, with those under 50 cm⁻¹ raised to that. The spread is that of the methods with dispersion. It isn't the whole error, since tunnelling, other paths, anharmonic motion and the other atoms' entropy are left out. None is given where a barrier is too low for the theory, or from a molecule that the method binds by under 3kT. They haven't been checked against measurements, and aren't rates of growth or etching.", "tables": [{"of": "Backwards from the path's end over the saddle. That saddle is only a later part's, and an earlier one may lie higher.", "rates": [{"celsius": 400, "log10_per_second": {"r²SCAN+rVV10": 9.5, "HSE06-D3(BJ)": 9.4, "rev-vdW-DF2": 9.9, "RPBE": 10.6}, "spread_in_decades": 0.5}, {"celsius": 600, "log10_per_second": {"r²SCAN+rVV10": 10.3, "HSE06-D3(BJ)": 10.3, "rev-vdW-DF2": 10.6, "RPBE": 11.2}, "spread_in_decades": 0.3}, {"celsius": 800, "log10_per_second": {"r²SCAN+rVV10": 10.9, "HSE06-D3(BJ)": 10.8, "rev-vdW-DF2": 11.1, "RPBE": 11.5}, "spread_in_decades": 0.3}, {"celsius": 1000, "log10_per_second": {"r²SCAN+rVV10": 11.2, "HSE06-D3(BJ)": 11.2, "rev-vdW-DF2": 11.4, "RPBE": 11.8}, "spread_in_decades": 0.2}]}]}, "states": {"about": "All of these are r²SCAN+rVV10's, unless a key names another method. An atom's number is its place in the cell, and a bonded neighbour is any atom within about 1.3 times the sum of the covalent radii, which at a saddle can be a mere contact. Energies count from the surface before the step, with any arriving gas far away. An imaginary wavenumber is from DFT's curvature along a direction that the optimiser's model gave, so its size is a lower limit. Stiff vibrations are the harmonic ones above 1300 cm⁻¹, of the atoms around the reacting bonds alone. Bader's charges are left out where their basins were doubtful, and on a slab with covalent bonds between like atoms, where their signs can mislead. Löwdin's are on another scale, and are too positive by the electrons that their orbitals miss, as their mean shows. Atoms' moments are Hirshfeld's. A slab's gap and edges are those of the whole thin slab at its k-points, surface states and underside included, so they aren't the material's own. Those points omit Γ, so they can overstate even the slab's gap, and serve only to compare states. Where a molecule has no bound empty level, its LUMO is a state of its box. The dipole is the whole cell's, and is positive where its positive end is on top.", "in_order": [{"state": "the surface before the step", "is": "a minimum", "bonded_neighbours_Å": {"Ge23": "Si55 2.43, Si54 2.44, Si27 2.58", "Ge24": "Si55 2.43, Si56 2.44, Si28 2.58"}, "loewdin_charges_e": {"Ge23": -0.03, "Ge24": -0.03, "mean of all atoms": 0.04}, "moments_muB": {"cell": 0.0, "Ge23": 0.52, "Ge24": -0.52}, "gap_eV": {"r²SCAN+rVV10": 1.04, "HSE06-D3(BJ)": 1.38}, "band_edges_from_the_vacuum_eV": {"r²SCAN+rVV10": {"highest_filled": -5.06, "lowest_empty": -4.02}, "HSE06-D3(BJ)": {"highest_filled": -5.23, "lowest_empty": -3.85}}, "dipole_e_Å": 0.46}, {"state": "the arriving gas", "is": "a molecule of BH₃", "lengths_Å": {"B295–H296": 1.19}, "stiff_vibrations_per_cm": [2560, 2691, 2692], "bonded_neighbours_Å": {"B295": "H297 1.19, H298 1.19, H296 1.19", "H296": "B295 1.19"}, "loewdin_charges_e": {"B295": 0.02, "H296": 0.06, "mean of all atoms": 0.05}, "homo_lumo_gap_eV": {"r²SCAN+rVV10": 6.27, "HSE06-D3(BJ)": 7.17}}, {"state": "the path's start", "is": "a minimum", "energy_eV": -1.4, "lengths_Å": {"B295–Ge23": 2.13, "H296–Ge24": 1.72, "B295–H296": 1.46}, "stiff_vibrations_per_cm": [1488, 2515, 2614], "bonded_neighbours_Å": {"Ge23": "B295 2.13, Si55 2.41, Si54 2.51, Si27 2.56", "Ge24": "H296 1.72, Si55 2.40, Si56 2.50, Si28 2.55", "B295": "H298 1.20, H297 1.20, H296 1.46, Ge23 2.13", "H296": "B295 1.46, Ge24 1.72"}, "loewdin_charges_e": {"Ge23": 0.09, "Ge24": 0.19, "B295": -0.35, "H296": 0.02, "mean of all atoms": 0.04}, "gap_eV": {"r²SCAN+rVV10": 1.41, "HSE06-D3(BJ)": 1.84}, "dipole_e_Å": 0.33}, {"state": "the saddle", "is": "a saddle", "energy_eV": -1.38, "lengths_Å": {"B295–Ge23": 2.1, "H296–Ge24": 1.64, "B295–H296": 1.72}, "angles_deg": {"H296–B295–Ge23": 107, "B295–H296–Ge24": 131}, "imaginary_wavenumber_per_cm": 324, "stiff_vibrations_per_cm": [1596, 2548, 2651], "bonded_neighbours_Å": {"Ge23": "B295 2.10, Si55 2.42, Si54 2.50, Si27 2.55", "Ge24": "H296 1.64, Si55 2.40, Si56 2.49, Si28 2.55", "B295": "H298 1.19, H297 1.20, Ge23 2.10", "H296": "Ge24 1.64"}, "loewdin_charges_e": {"Ge23": 0.07, "Ge24": 0.13, "B295": -0.26, "H296": 0.01, "mean of all atoms": 0.04}, "gap_eV": {"r²SCAN+rVV10": 1.41, "HSE06-D3(BJ)": 1.85}, "dipole_e_Å": 0.4}, {"state": "the path's end", "is": "a minimum", "energy_eV": -1.89, "lengths_Å": {"B295–Ge23": 1.98, "H296–Ge24": 1.53, "B295–H296": 3.23}, "stiff_vibrations_per_cm": [2076, 2527, 2666], "bonded_neighbours_Å": {"Ge23": "B295 1.98, Si54 2.42, Si27 2.52, Si55 2.71", "Ge24": "H296 1.53, Si56 2.41, Si55 2.43, Si28 2.55", "B295": "H298 1.19, H297 1.20, Ge23 1.98, Si55 2.23", "H296": "Ge24 1.53"}, "loewdin_charges_e": {"Ge23": 0.24, "Ge24": 0.08, "B295": -0.49, "H296": -0.02, "mean of all atoms": 0.04}, "gap_eV": {"r²SCAN+rVV10": 1.42, "HSE06-D3(BJ)": 1.85}, "dipole_e_Å": 0.4, "other_bonds_since_the_reactants": "Si55–B295 formed"}]}, "structures": {"about": "Positions in Å of the reacting groups and the atoms that hold them, with the vacuum along +z. The slab is periodic in its plane, so two bonded atoms may be printed a cell apart. The minima and saddles are r²SCAN+rVV10's.", "the path's start": "Ge23 7.89 10.60 13.90; Ge24 11.33 10.67 13.62; Si27 7.77 13.14 13.58; Si28 11.43 13.21 13.56; Si54 5.83 9.86 12.67; Si55 9.52 9.86 12.27; Si56 13.47 9.83 12.65; B295 9.14 9.89 15.48; H296 10.49 10.24 15.06; H297 9.23 8.69 15.46; H298 9.13 10.48 16.52", "the saddle": "Ge23 7.87 10.61 13.87; Ge24 11.35 10.64 13.68; Si27 7.77 13.15 13.58; Si28 11.44 13.19 13.56; Si54 5.82 9.86 12.66; Si55 9.55 9.87 12.30; Si56 13.47 9.83 12.64; B295 9.00 9.91 15.49; H296 10.66 10.15 15.08; H297 9.14 8.73 15.55; H298 9.15 10.60 16.45", "the path's end": "Ge23 7.52 10.73 13.90; Ge24 11.60 10.63 13.76; Si27 7.71 13.22 13.59; Si28 11.47 13.17 13.58; Si54 5.73 9.91 12.49; Si55 9.66 9.71 12.61; Si56 13.52 9.88 12.52; B295 8.64 9.23 14.54; H296 11.66 10.15 15.21; H297 8.09 8.19 14.30; H298 9.47 9.33 15.38"}, "notes_on_the_results": {"doubts": ["At the path's start B295–H296 parted already. No saddle was located for that, and one may lie higher."]}, "run_times": ["relaxations with the learned potential PET-MAD and D3(BJ) (294 atoms): 78 s on 8 vCPUs (AMD EPYC).", "r²SCAN+rVV10 relaxation in our DFT code, with the learned potential PET-MAD choosing the steps, 7 runs (294 to 298 atoms): 285 to 2,079 s each on 16 vCPUs (AMD EPYC, Intel Xeon).", "a run of our DFT code that needed more memory, 15 runs (294 to 298 atoms): 119 to 692 s each on 16 vCPUs (AMD EPYC, Intel Xeon).", "r²SCAN+rVV10 single point in our DFT code, with a search for lower electronic states, 11 runs (294 to 298 atoms): 301 to 611 s each on 32 vCPUs (AMD EPYC, Intel Xeon, Intel Xeon Platinum 8488C).", "search for the step's paths with the learned potential PET-MAD and D3(BJ) (298 atoms): 5,698 s on 16 vCPUs (AMD EPYC).", "r²SCAN+rVV10 relaxation of a molecule in our DFT code, with the learned potential PET-MAD choosing the steps (4 atoms): 18 s on 8 vCPUs (AMD EPYC).", "r²SCAN+rVV10 single point of a molecule in our DFT code, with a search for lower electronic states (4 atoms): 20 s on 8 vCPUs (AMD EPYC).", "r²SCAN+rVV10 search for saddles and their ends in our DFT code, with the learned potential PET-MAD choosing the steps (298 atoms): 4,013 s on 16 vCPUs (AMD EPYC).", "r²SCAN+rVV10 relaxation in our DFT code, with the learned potential PET-MAD choosing the steps (298 atoms): 1,213 s on 32 vCPUs (AMD EPYC).", "search for the lowest product with the learned potential PET-MAD and D3(BJ) (298 atoms): 547 s on 16 vCPUs (Intel Xeon).", "rev-vdW-DF2 single point in our DFT code, with a search for lower electronic states, 2 runs (294 to 298 atoms): 278 to 312 s each on 32 vCPUs (AMD EPYC, Intel Xeon 6975P-C).", "RPBE single point in our DFT code, with a search for lower electronic states, 2 runs (294 to 298 atoms): 192 to 618 s each on 16 vCPUs (AMD EPYC).", "HSE06-D3(BJ) single point in our DFT code, with a search for lower electronic states (298 atoms): 66 s on one H100.", "ωB97M-V single point in our DFT code, with a search for lower electronic states (298 atoms): 234 s on one H100.", "rev-vdW-DF2 single point of a molecule in our DFT code, with a search for lower electronic states (4 atoms): 9 s on 8 vCPUs (AMD EPYC).", "RPBE single point of a molecule in our DFT code, with a search for lower electronic states (4 atoms): 6 s on 8 vCPUs (AMD EPYC).", "HSE06-D3(BJ) single point of a molecule in our DFT code, with a search for lower electronic states (4 atoms): 12 s on 8 vCPUs (AMD EPYC).", "HSE06-D3(BJ) single point in our DFT code, with a search for lower electronic states (294 atoms): 45 s on one H200.", "rev-vdW-DF2 single points on 3 structures in our DFT code, with a search for lower electronic states (298 atoms): 580 s on 32 vCPUs (AMD EPYC).", "RPBE single points on 3 structures in our DFT code, with a search for lower electronic states (298 atoms): 1,148 s on 16 vCPUs (AMD EPYC).", "HSE06-D3(BJ) single points on 3 structures in our DFT code, with a search for lower electronic states (298 atoms): 164 s on one H200.", "r²SCAN+rVV10 force constants by finite differences in our DFT code, 4 runs (294 to 298 atoms): 3,359 to 15,095 s each on 16 vCPUs (AMD EPYC, Intel Xeon).", "r²SCAN+rVV10 force constants by finite differences in our DFT code (4 atoms): 39 s on 8 vCPUs (AMD EPYC)."]}